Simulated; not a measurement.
{"step": "Sc(N(CH3)2)3* → Sc(CH3NCH2)(N(CH3)2)2* + H*", "covered_by": "H*, 21 in the cell, or 10.3 a nm²", "face": "Al₃Sc(111)", "about": "Part of a network of reactions for the thermal atomic layer deposition of Al3Sc on itself. The slab was cut from the crystal at rev-vdW-DF2's lattice (a = 4.094 Å), and is 7.3 Å thick, with its lowest 50% of atoms held and Al and Sc outermost. In rev-vdW-DF2 it had the lowest surface energy of 9 endings of 5 low-index faces that aren't polar, each in its smallest cell, at chemical potentials midway between those of the film's equilibria with its two neighbouring solids. In rev-vdW-DF2's tests of this slab with Cl, CO and an adatom, a finer k-mesh than the energies' moved an energy of adsorption by up to 0.03 eV (2.3%), a wider cell (where the site was the same) by 0.04 eV (2.8%), and more held layers by 0.11 eV (7.6%), where the percentages are of those energies' mean size.", "method": "Plane-wave PAW DFT in our DFT code. rev-vdW-DF2 made the structures and vibrations, from starts that learned potentials proposed, and r²SCAN+rVV10, optB88-vdW and RPBE are single points on those structures. optB88-vdW is close kin to rev-vdW-DF2, so their agreement shows little. RPBE has no dispersion, so it binds large fragments too weakly, to the slab and to each other. A star marks what is adsorbed. Energies are electronic, with no zero-point energy unless they say so. PET-MAD ran with D3 dispersion. The slab is Al84Sc28, with its lowest 56 atoms held, in a cell of 2.03 nm² by 25 Å, with a dipole correction. Its k-mesh is 2×2 shifted for structures and 2×2 shifted for energies, which are extrapolated from a Gaussian smearing of 0.2 eV. Each energy had a search for lower electronic states. rev-vdW-DF2's also tested for a magnet, and the other methods have spin only where it found one. In a bond or a structure the slab's atoms are marked (s) and the layer's (l), and z is from the slab's highest atom under the layer alone. Atoms count as bonded within 1.22 times the sum of their covalent radii plus 0.1 Å, and hollows of different stacking aren't told apart. Wavenumbers are with the slab held still, so by the reduced mass the stretch of a bond to one of its atoms is too low, by up to about half where that atom is much the lighter. The layer is held still too, so the stretch of a heavy atom's bond to one of its light atoms can be several times too low. The layer's copies are spectators, and whatever the equation names is added to them. Every structure has that same count, which stay whole on the slab but are arranged anew, and its energy is taken against the layer alone, as its own search arranged it, which needn't be the lowest way. What is added can squeeze the spectators into the rest of a small cell, which can cost more than on a wide face at this coverage. Only a metal atom that is added, bare or in a complex, may bond to spectators, and not if one of its ligands is their like. Any other bond to one counts as another species, and so as another step. Whether such a layer would form, or last at a process's temperature, isn't tested here. Each reactant and product is at its lowest found, in a cell of its own with the whole layer. But Sc(N(CH3)2)3* was sought by landing the free molecule, so a lower form may lie behind a barrier. A path may pass through such a form, and the values still count from the given one.", "the_layer_alone_in_rev-vdW-DF2": {"copies_by_their_bonds": {"H to 2 Al and 1 Sc": 21}}, "search": "The learned potential PET-MAD began 18 scans and 40 guesses with the bonds half made, tried tops in 64 further arrangements of the spectators, and refined the lowest. DFT tried 3 of its lowest paths, and a lower one may exist. Moves between sites, of the spectators too, are taken to be faster than the step.", "known_errors": ["Against 15 barriers of small molecules on Ru, Rh, Ir and NiAl, derived from measurements (three are those of functionals that match molecular beams, one of them RPBE), the mean absolute error was 0.41 eV (46% of the mean size) in rev-vdW-DF2, 0.50 (55%) in r²SCAN+rVV10, 0.35 (39%) in optB88-vdW and 0.16 (18%) in RPBE. On average rev-vdW-DF2 put the 7 from the gas 0.56 eV (77%) too low, the 5 splittings on the surface 0.29 eV (31%) too low and the 3 recombinations 0.28 eV (22%) too high. In rev-vdW-DF2, 29 differences between them of over 0.2 eV (0.87 on average) were 58% off, and 86% had the right sign. So rev-vdW-DF2 missed our pass mark (0.2 eV and 25%, with differences under 50% off and 85% right in sign). RPBE met it. Trends between faces are barely tested. No measured case had a halogen, a precursor or a large ligand, or was on Mo or a silicide.", "In all 26 whole reactions that were checked against tabulated enthalpies (of metal halides, carbonyls and RuO₄), all four methods put the way from the gaseous precursor to the film too far uphill, by a mean 1.6 to 1.9 eV a molecule (47% to 57% of the mean size). Their spread doesn't show this error, and how it's shared among the steps is unknown.", "That check is of clean faces. Among spectators only two values were checked, water's binding among O on Ru and CO's barrier to burning among O on Rh (with 0.44 of a layer, against the measured 0.5), and the mean absolute error was 0.18 eV (20% of the mean size) in rev-vdW-DF2, 0.33 (37%) in r²SCAN+rVV10, 0.18 (21%) in optB88-vdW and 0.27 (30%) in RPBE. These are too few for a pass.", "A lower arrangement may exist. A fragment that is no step's reactant has seldom had such a start.", "Of 161 random states and tops on covered faces, a search twice as long from another seed found one lower by over 0.1 eV for 29 (18%), by 1.12 eV at most, and only a higher one for 25. It found one for 1 of the 2 that had none.", "In 14 random cases with no spin in the narrower cells, VASP's r²SCAN+rVV10 gave the saddles' heights over their two ends within 0.008 eV of this program's on average (1.0% of their mean size), and 0.04 eV at worst."], "outcome": "The top is a saddle that was converged on DFT's forces, with a negative curvature along its mode. DFT relaxations from its two sides gave the structures before and after it. Those could stop at 0.05 eV/Å, so either may be a shelf and no true minimum.", "top_above_the_reactants_eV": {"covered": {"rev-vdW-DF2": 1.09, "r²SCAN+rVV10": 1.16, "optB88-vdW": 1.12, "RPBE": 1.3, "range": "0.21 eV, 18% of their mean size (0.07 eV without RPBE)"}, "clean": {"rev-vdW-DF2": 0.75, "r²SCAN+rVV10": 0.79, "optB88-vdW": 0.81, "RPBE": 0.91}}, "top_above_the_free_molecule_eV": {"covered": {"rev-vdW-DF2": -1.05, "r²SCAN+rVV10": -1.04, "optB88-vdW": -1.37, "RPBE": 1.11, "range": "2.48 eV, 217% of their mean size (0.33 eV without RPBE)", "signs": "differ, but only by RPBE's"}, "clean": {"rev-vdW-DF2": -2.01, "r²SCAN+rVV10": -2.15, "optB88-vdW": -2.12, "RPBE": 0.16}}, "rise_of_the_top_from_the_clean_face_eV": {"rev-vdW-DF2": 0.96, "r²SCAN+rVV10": 1.11, "optB88-vdW": 0.75, "RPBE": 0.94, "range": "0.36 eV, 38% of their mean size (0.36 eV without RPBE)", "signs": "agree"}, "entrance": "PET-MAD pressed the molecule through the layer onto the slab and lifted it off in several ways, and DFT relaxed only the highest point of the lowest one or two, with the height of its centre held and springs that keep its bonds from stretching far, which can raise it. A point whose layer then moved by over 0.8 Å is passed over, so the easiest way in may be lower. It lay 2.8 Å from the slab, and at -0.67 eV against the free molecule in rev-vdW-DF2. So no clear barrier over the gas was seen, but the potential may hide one further in.", "rates": {"about": "By transition-state theory, at kT/h over the highest in free energy of the top and the two sides, with no tunnelling, diffusion or count of equivalent paths. Where two fragments meet, a constant is per site, and is to be multiplied by both coverages. The adsorbate's atoms vibrate harmonically on a rigid slab, with imaginary modes and those under 50 cm⁻¹ raised to that, which understates the entropy of what is loosely bound. They leave out the layer's own vibrations and the entropy of its arrangements. The products apart have no energy here, so no rise to them is counted.", "°C": [200, 300, 400], "forward": {"rev-vdW-DF2_zero_point_change_to_the_top_eV": -0.12, "rev-vdW-DF2_prefactor_over_the_top_at_300_°C_per_s": "2.4e+12", "log10_rate_constant_per_s": {"rev-vdW-DF2": [2.1, 3.9, 5.2], "r²SCAN+rVV10": [1.3, 3.3, 4.7], "optB88-vdW": [1.7, 3.6, 5.0], "RPBE": [-0.3, 2.0, 3.6], "range": [2.4, 1.9, 1.6], "range_without_RPBE": [0.8, 0.6, 0.5]}}, "from_the_gas": {"about": "Of an ideal gas that is trapped at every collision, and then either leaves or takes this step, on 15 sites a nm². It assumes a free way to where the path begins, which may be a ready hole in the layer, so the real chance may be orders of magnitude lower.", "collisions_per_site_and_s_at_10_Pa": [6100.0, 5500.0, 5100.0], "log10_chance_per_collision_if_the_way_in_is_free": {"rev-vdW-DF2": [0.0, 0.0, -0.1], "r²SCAN+rVV10": [0.0, 0.0, -0.1], "optB88-vdW": [0.0, 0.0, 0.0], "RPBE": [-18.8, -16.7, -15.2], "range": [18.8, 16.7, 15.2], "range_without_RPBE": [0.0, 0.0, 0.1]}}}, "in_rev-vdW-DF2": {"apart": {"Sc(N(CH3)2)3*": "Sc to 3 Al and 2 Sc; N to 1 Sc (×2); Sc to a spectator's H", "H*": "H to 1 Al and 1 Sc"}, "along_the_path": {"before": {"eV_against_the_top_on_the_structures_mesh": -1.08, "parting_C16–H18_Å": 1.11, "bonded": "Sc to 3 Al and 2 Sc; N to 1 Sc (×2); Sc to a spectator's H (×2)"}, "top": {"eV_against_the_top_on_the_structures_mesh": 0.0, "parting_C16–H18_Å": 2.03, "bonded": "Sc to 3 Al and 2 Sc; N to 1 Sc (×2); H to 1 Al and 1 Sc; Sc to a spectator's H (×2)"}, "after": {"eV_against_the_top_on_the_structures_mesh": -0.09, "parting_C16–H18_Å": 2.56, "bonded": "Sc to 3 Al and 2 Sc; N to 1 Sc (×2); H to 2 Al and 1 Sc; Sc to a spectator's H (×2)"}}, "at_the_top": {"bonds_to_the_slab_Å": {"Sc1–Al(s)": [2.81, 3.37, 3.4], "Sc1–Sc(s)": [3.34, 3.39], "N6–Sc(s)": [2.42], "H18–Al(s)": [1.83], "H18–Sc(s)": [1.98], "N24–Sc(s)": [2.37]}, "own_bonds_Å": {"Sc1–N6": 2.17, "C2–N6": 1.47, "N6–C7": 1.47, "Sc1–N15": 2.25, "C11–N15": 1.46, "N15–C16": 1.31, "Sc1–N24": 2.2, "C20–N24": 1.47, "N24–C25": 1.47}, "bader_charge_e": -0.41, "bader_charges_e": {"Sc1": 1.73, "C2": 0.3, "N6": -1.19, "C7": 0.3, "C11": 0.32, "N15": -1.22, "C16": 0.57, "C20": 0.3, "N24": -1.18, "C25": 0.3}, "work_function_eV": {"the_layer_alone": 4.1, "with_it": 3.4}, "wavenumbers_cm-1": "71i 58 64 70 99 106 116 124 136 151 153 162 172 179 196 205 206 230 252 266 281 288 307 316 352 364 412 468 475 539 667 717 878 886 932 996 1019 1026 1068 1070 1077 1086 1091 1095 1116 1118 1187 1195 1203 1254 1369 1381 1386 1399 1407 1411 1411 1419 1427 1429 1437 1441 1444 1453 1456 1460 1529 2841 2845 2849 2851 2881 2886 2894 2896 2905 2971 2982 2991 2994 3006 3007 3023 3120", "to_the_nearest_spectators_Å": ["Sc1–H(l) 2.15", "Sc1–H(l) 2.25", "H3–H(l) 2.27"], "structure_Å": "Sc1 0.00 0.00 2.40; C2 -2.58 -1.27 3.40; H3 -3.00 -0.41 2.86; H4 -3.33 -2.08 3.37; H5 -2.46 -0.98 4.47; N6 -1.30 -1.69 2.81; C7 -0.84 -2.87 3.56; H8 0.10 -3.26 3.15; H9 -1.59 -3.69 3.52; H10 -0.68 -2.64 4.64; C11 2.34 -1.74 3.85; H12 3.35 -1.75 4.29; H13 1.63 -2.10 4.60; H14 2.34 -2.45 3.00; N15 1.98 -0.40 3.39; C16 2.97 0.43 3.24; H17 2.78 1.47 2.97; H18 3.28 0.48 1.23; H19 3.99 0.17 3.56; C20 -1.97 2.21 3.32; H21 -2.05 1.79 4.35; H22 -2.69 1.68 2.68; H23 -2.29 3.26 3.37; N24 -0.60 2.08 2.79; C25 0.29 2.86 3.67; H26 -0.05 3.91 3.75; H27 0.32 2.46 4.70; H28 1.32 2.88 3.28; Sc(s) -0.19 2.86 0.59; Sc(s) -1.26 -2.45 0.51; Al(s) -1.04 0.28 -0.20; Al(s) 2.11 1.11 -0.02; Al(s) 1.54 -1.70 -0.06; Sc(s) 4.26 -0.72 0.00; H(l) 0.56 -1.77 1.32; H(l) 1.21 1.57 1.34; H(l) -4.50 0.03 1.20"}}, "notes_on_the_results": {"doubts": ["Sc(N(CH3)2)3*, with the layer, moves an atom of the slab by about 0.95 Å, so it doesn't simply lie on the face as that was cut."]}, "run_times": ["a search for a fragment's layers with the learned potential PET-MAD (160 atoms): 3,886 s on 16 vCPUs (AMD EPYC).", "anneals by molecular dynamics, and relaxations with a learned potential, and not DFT (133 atoms): 41 s on one shared H100.", "relaxations with a learned potential, and not DFT (133 atoms): 2 s on one shared H100.", "rev-vdW-DF2 relaxation of a slab in our DFT code, 5 runs (133 atoms): 74 to 128 s each on 16 vCPUs (AMD EPYC, Intel Xeon).", "rev-vdW-DF2 single point on a slab in our DFT code, with a search for lower electronic states, 4 runs (133 to 161 atoms): 52 to 152 s each on 16 vCPUs (AMD EPYC, Intel Xeon).", "a search for a fragment's poses with the learned potential PET-MAD (140 atoms): 2,097 s on 16 vCPUs (AMD EPYC).", "a search for a step's saddles with the learned potential PET-MAD, 2 runs (140 to 161 atoms): 2,013 to 2,801 s each on 16 vCPUs (AMD EPYC, Intel Xeon).", "a search for a fragment's poses among spectators with the learned potential PET-MAD (161 atoms): 1,581 s on 16 vCPUs (Intel Xeon).", "rev-vdW-DF2 search for a saddle and its ends in our DFT code, with the learned potential PET-MAD choosing the steps (161 atoms): 1,607 s on 16 vCPUs (AMD EPYC).", "r²SCAN+rVV10 single point on a slab in our DFT code, with a search for lower electronic states, 2 runs (133 to 161 atoms): 116 to 123 s each on 16 vCPUs (AMD EPYC).", "optB88-vdW single point on a slab in our DFT code, with a search for lower electronic states, 2 runs (133 to 161 atoms): 39 to 54 s each on 16 vCPUs (AMD EPYC, Intel Xeon).", "RPBE single point on a slab in our DFT code, with a search for lower electronic states, 2 runs (133 to 161 atoms): 37 to 49 s each on 16 vCPUs (AMD EPYC, Intel Xeon).", "rev-vdW-DF2 force constants of an adsorbate by finite differences in our DFT code, 5 runs (161 atoms): 724 to 2,298 s each on 16 vCPUs (AMD EPYC, Intel Xeon)."]}